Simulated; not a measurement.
{"formula": "Ho2O2(SO4)", "space_group": "C2/c", "property": "quasiparticle band gap", "method": {"name": "G₀W₀ from r²SCAN, without phonons or spin–orbit coupling", "program": "our DFT code", "known_error": "In our tests on five crystals with 4f electrons in the core, to which it gave 4 to 7 eV, G₀W₀ from r²SCAN lay 0.4 to 2.2 eV above the measured gap, mostly an edge of absorption, which real 4f levels can lower."}, "notes": ["The 4f electrons of Ho are held in the core, so this is the gap between the other bands, and any 4f level inside it is missed. There is no harder PAW file with that core, so every run has the usual one for Ho.", "Excitons absorb light below this gap: by some tens of meV in a covalent semiconductor, by up to several tenths of an eV in an oxide, and by 1 to 4 eV where molecular ions or separate groups, such as NO₂⁻ or VO₄³⁻, hold them.", "Our DFT code gives the quasiparticle levels, and our own scripts extrapolate them in plane waves and k-points and interpolate them onto a denser mesh of k-points.", "Coordinates of k are in the reciprocal axes of the conventional cell.", "The remaining notes are on the crystal's structure and ground state.", "Ho is calculated as trivalent, with its 4f electrons held in the core, so their moment and levels are left out. Its PAW file is pslibrary's, regenerated with an added f projector that was set by agreement with VASP."], "caution": "Some of these results are doubtful; see the notes after them.", "values": {"band_gap_eV": 8.23, "gap_type": "indirect, but nearly direct", "valence_top_at": "near k = (1, 0.2, −0.5)", "conduction_bottom_at": "Γ", "least_direct_gap_eV": 8.31, "least_direct_gap_at": "Γ", "numerical_error_eV": 0.1, "quasiparticle_weight_at_valence_top": 0.79, "quasiparticle_weight_at_conduction_bottom": 0.85, "gap_between_the_same_states_in_r²SCAN_eV": 6.09, "gap_between_the_same_states_with_bare_exchange_eV": 16.3}, "structure": {"cell": {"a": 13.266, "b": 4.13, "c": 7.959, "beta": 108.04}, "sites": [["Ho", "8f", 0.1718, 0.0098, 0.0847], ["S", "4e", 0, 0.4449, 0.25], ["O", "8f", 0.0003, 0.2313, 0.4007], ["O", "8f", 0.0957, 0.3537, 0.7989], ["O", "8f", 0.245, 0.4801, 0.6229]], "relaxed_in": "r²SCAN", "starting_structure": "a calculated one from the Open Quantum Materials Database"}, "ground_state": {"method": "r²SCAN", "program": "our DFT code", "energy_above_hull_meV_per_atom": 0, "band_gap_eV": 6.08, "magnetic_order_without_4f_moments": "none"}, "notes_on_the_results": {"notes": ["In r²SCAN the valence-band top is at a point near k = (0.48, 0.23, −0.45), where G₀W₀'s band is too near its own top to tell which is higher.", "On 30 k-points, with the screening and the empty bands cut off at 100 eV, G₀W₀'s gap is an unconverged 7.75 eV. Extrapolating the mesh, from 16 and 30 points, changes that by −0.02 eV. Extrapolating the basis, by runs with harder PAW files and cutoffs of up to 260 eV on a coarser mesh, and by a remainder that is fitted to higher cutoffs in small cells, changes it by +0.50 eV. The numerical error is about ±0.10 eV, mostly from the basis.", "Leaving out phonons usually makes so wide a gap wider than the real one, but G₀W₀ itself can fall short here, and the two errors then partly cancel: against measured gaps with the phonons' narrowing removed, G₀W₀ from r²SCAN was 0.3 eV too narrow in MgO and 0.9 in LiF."]}, "run_times": {"this_property": ["Our DFT code, G₀W₀@r²SCAN quasiparticle energies with their ground state, 4 runs (18 atoms): from 13 s (4 k-points, 535 bands, 100 eV screening cutoff) to 51 s (4 k-points, 1,062 bands, 165 eV screening cutoff) on 4 vCPUs (Intel Xeon), summing to 2.1 min.", "Our DFT code, G₀W₀@r²SCAN quasiparticle energies with their ground state, 2 runs (18 atoms): 14 s (30 k-points, 535 bands, 100 eV screening cutoff) and 64 s (4 k-points, 2,037 bands, 260 eV screening cutoff) on 16 vCPUs.", "Our DFT code, r²SCAN single point with band energies (18 atoms, 60 k-points, bands at 8 k-points): 9 s on 4 vCPUs (Intel Xeon).", "Together these used 30 vCPU-minutes."]}}